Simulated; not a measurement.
{"formula": "LaYGa2O6", "space_group": "Pmc2_1", "property": "effective masses", "method": {"name": "r²SCAN without spin–orbit coupling or phonons, as the bare bands' conductivity masses, averaged over each edge's carriers at 300 K", "program": "The DFT code and BoltzTraP2 26.3.1", "known_error": "We have no test on bands as narrow as its holes', whose masses depend strongly on the functional, and whose real carriers often hop as small polarons, while in our tests the electrons' masses of 12 semiconductors were 8% off HSE06's."}, "notes": ["A carrier's mass is the harmonic mean over directions.", "The distance to the next band is the least at one k-point, among the states within 0.1 eV of the edge.", "Coordinates of k are in the reciprocal axes of the conventional cell.", "The remaining notes are on the crystal's structure and ground state.", "The gap in r²SCAN is typically 20 to 30% too narrow, by our tests."], "values": {"electron_mass_mₑ": 0.52, "electron_masses_by_direction_mₑ": {"along c": 0.43, "along a": 0.56, "along b": 0.58}, "electron_density_of_states_mass_mₑ": 0.51, "effective_density_of_conduction_states_at_300_K_per_cm3": 9.2e+18, "conduction_bottom_at": "Γ", "distance_to_the_next_conduction_band_eV": 1.0, "hole_mass_mₑ": 3.3, "hole_masses_by_direction_mₑ": {"along a": 2.5, "along b": 3.9, "along c": 3.9}, "hole_density_of_states_mass_mₑ": 3.1, "effective_density_of_valence_states_at_300_K_per_cm3": 1.4e+20, "valence_top_at": "zone-boundary point k = (0.5, 0.5, 0)", "distance_to_the_next_valence_band_eV": 0.17}, "structure": {"cell": {"a": 7.711, "b": 5.383, "c": 5.522}, "sites": [["La", "2a", 0, 0.2398, 0], ["Y", "2b", 0.5, 0.2626, 0.1002], ["Ga", "4c", 0.2577, 0.2471, 0.5421], ["O", "2a", 0, 0.32, 0.5513], ["O", "2b", 0.5, 0.1486, 0.5058], ["O", "4c", 0.2153, 0.0468, 0.243], ["O", "4c", 0.3063, 0.4565, 0.8335]], "relaxed_in": "r²SCAN", "starting_structure": "a calculated one from the Open Quantum Materials Database"}, "ground_state": {"method": "r²SCAN", "program": "dft", "energy_above_hull_meV_per_atom": 37, "magnetic_order": "none"}, "run_times": {"this_property": ["r²SCAN single point with band energies, 5 runs (20 atoms, 36 k-points): from 10 s (bands at 54 k-points) to 46 s (bands at 320 k-points) on 16 vCPUs (AMD EPYC), summing to 2.6 min.", "r²SCAN single point with band energies, 2 runs (20 atoms, 36 k-points): 10 s (bands at 1 k-point) and 19 s (bands at 25 k-points) on 4 vCPUs (AMD EPYC).", "BoltzTraP2, band interpolation and Boltzmann transport (20 atoms, 7 bands, 506 irreducible k-points): 20 s on 4 vCPUs (AMD EPYC).", "Together these used 44 vCPU-minutes."]}}